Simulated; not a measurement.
{"material": "amorphous SiO₂/largely crystalline HfO₂ with an oxide layer of Bi", "family": "dipole layers between amorphous silica and largely crystalline hafnia", "design": {"dopant": "Bi", "codopant": null, "share": 50}, "added_cations_1e14_per_cm2": {"Bi": 7.26}, "method": "Learned potentials made this structure. NEP89 quenched the two films, and PET-MAD relaxed them, and then, with every mass set to 25 u, melted the middle of the stack at 5000 K, held it at 3200 K for 4.5 ps, cooled it to 1400 K in 9 ps and then to 100 K, and relaxed it. r²SCAN at 500 eV (PAW, Γ point, dipole correction) then relaxed it for up to 12 steps, towards 0.12 eV/Å. Atoms tagged 0 stayed where the potentials put them, and those tagged 2 moved as one body. The undoped stacks' and crystalline oxides' values were calculated beforehand in the DFT code, with the same PAW files. A threshold shift is the vacuum step of a blank, which is the same stack with a layer of HfO₂, less this stack's.", "check_against_measurements": "This method missed its check: for six elements, differences between mean shifts were 0.32 V off, where 0.25 was allowed and predicting no change gives 0.44. That supports a large change's direction, and not its size. The other quantities are unchecked. No measured shift was compared for Bi.", "limits": "There is no silicon channel, gate metal or fixed charge, and the layer was put at the interface by hand. The potentials have no explicit long-range electrostatics. PET-MAD's energies favour large dipoles more than r²SCAN's do, so it probably exaggerates differences between layers. The slab's free faces can set its gap. The melt's height is fixed by an assumed volume for each oxide, which the added thickness mostly repeats.", "note": "This is one small glass. Its step scatters from glass to glass by 0.6 to 1.2 V, depending on the layer, so only the mean of many is a prediction. A state's shares are as the DFT code divides it among the atoms, and another division would give other shares.", "zero_of_the_shifts": "The blank only adds HfO₂ to HfO₂, which should shift nothing, yet its vacuum step lies 0.26 ± 0.05 V from that of the stack with no layer, for an unknown cause. So the zero of these shifts is unsure by about that much, and those from the blank were mostly more negative than the measured ones.", "threshold_shift_of_all_cells_V": {"mean": -0.673, "standard_error": 0.064, "cells": 128, "mean_from_the_stack_with_no_layer": -0.408}, "r2SCAN": {"vacuum_step_hafnia_less_silica_eV": -1.809, "slab_gap_eV": 3.302, "highest_filled_state_shares": {"Si": 0.0, "O": 0.78, "Hf": 0.04, "Bi": 0.18}, "lowest_empty_state_shares": {"Si": 0.01, "O": 0.42, "Hf": 0.06, "Bi": 0.51}, "threshold_shift_V": 0.193, "largest_force_left_eV_per_angstrom": 0.089, "dopants": {"Bi": {"effective_coordination_number": 3.66, "oxygen_bond_angstrom": 2.194, "share_of_its_oxygens_on_Si": 0.26, "share_of_its_oxygens_on_Hf": 0.67}}, "Si_O_Si_bridges": 44, "oxygens_on_one_Si": 8, "O_O_bonds": 0}, "structure_from_the_learned_potentials": {"cell_angstrom": [10.5, 10.5, 30.0], "elements": "Si O Si O O O O O O Si O O O O Si Si O Si O Si O O O O Si O Si Si O O Si O O Si Si Si O O O Si O Si O O O Si Si Si Si O O O O O O O O O O O Si Si O O Si O O Si O O O O Hf O O O O O O O O O O O Hf Hf Hf O Hf O O O O O Hf Hf O O Hf O Hf O O O Hf O O O O Hf Hf O O Hf O O O O Hf Hf O O Hf Hf O O Hf O O Hf O O O Hf Hf O O O Hf O Hf O Hf O O Bi Bi O Bi O O O Bi O O Bi O O Bi Bi O O Bi O", "tags": "11101010110010101110000110000110000010011010110111100110111000100001110011112122211211121222111221212222121122212221211121121112211112211221222211111111111111111111", "positions_angstrom": [[2.583, 3.018, 14.109], [10.185, 0.97, 10.265], [1.38, 8.603, 10.972], [9.895, 1.526, 6.348], [2.478, 4.515, 14.686], [2.95, 8.216, 5.626], [1.283, 2.79, 13.13], [3.954, 6.67, 9.051], [6.353, 3.284, 12.371], [6.027, 10.495, 13.462], [7.539, 0.433, 5.58], [5.524, 9.154, 5.551], [2.53, 4.753, 11.646], [8.316, 4.594, 7.992], [6.836, 8.893, 10.972], [4.426, 3.384, 8.874], [8.905, 2.537, 12.589], [7.224, 4.462, 9.18], [1.797, 2.408, 10.614], [0.412, 2.685, 6.891], [1.203, 8.597, 7.537], [1.874, 0.763, 8.516], [1.94, 2.366, 6.475], [6.829, 5.712, 10.127], [7.151, 6.24, 11.63], [10.326, 4.081, 6.326], [7.068, 9.426, 6.021], [8.041, 10.284, 8.621], [0.317, 2.795, 8.52], [5.442, 8.58, 10.224], [1.415, 3.518, 11.701], [9.375, 7.399, 7.572], [2.1, 6.208, 7.12], [9.219, 7.242, 5.954], [4.06, 9.236, 6.281], [2.875, 1.327, 7.326], [8.58, 8.15, 15.895], [3.12, 4.274, 8.546], [8.546, 5.795, 5.629], [7.878, 3.498, 11.811], [7.195, 0.623, 14.397], [1.636, 7.568, 6.348], [7.862, 7.655, 11.181], [5.764, 4.244, 8.521], [7.823, 3.332, 10.197], [4.973, 2.523, 12.021], [8.265, 1.59, 6.457], [4.118, 8.267, 9.323], [1.334, 5.773, 11.164], [4.588, 2.854, 10.461], [7.62, 10.077, 10.155], [0.289, 7.352, 5.421], [3.415, 0.221, 6.282], [1.378, 7.211, 11.876], [2.811, 8.764, 10.176], [9.588, 9.929, 8.285], [0.192, 4.597, 11.393], [3.88, 2.913, 13.15], [5.259, 0.954, 12.39], [7.849, 1.303, 8.035], [10.303, 8.498, 8.335], [2.657, 5.803, 8.595], [1.412, 6.029, 9.572], [7.112, 9.356, 7.653], [8.732, 4.411, 6.448], [4.313, 8.902, 7.832], [8.168, 8.371, 5.42], [0.898, 1.654, 9.496], [1.054, 9.785, 12.007], [0.152, 8.349, 9.912], [4.19, 2.051, 7.971], [7.878, 3.098, 5.955], [9.663, 6.543, 16.319], [1.851, 3.561, 19.664], [3.842, 7.181, 15.361], [6.802, 9.453, 12.474], [0.783, 4.27, 24.579], [9.661, 3.829, 18.742], [4.284, 4.271, 24.579], [0.784, 9.52, 24.58], [9.536, 1.861, 22.57], [2.479, 0.846, 18.751], [5.941, 6.601, 12.647], [7.784, 9.519, 24.579], [2.655, 1.893, 20.414], [4.134, 4.874, 19.103], [6.081, 7.282, 20.383], [4.286, 9.519, 24.579], [2.517, 7.515, 20.445], [6.035, 9.837, 22.76], [6.033, 1.864, 22.57], [9.536, 9.836, 22.759], [7.869, 5.98, 20.753], [1.009, 7.499, 15.855], [0.758, 10.008, 19.121], [2.534, 8.369, 24.15], [4.281, 7.079, 24.517], [0.733, 10.416, 16.869], [9.535, 3.12, 24.152], [2.299, 8.737, 18.753], [4.285, 5.704, 23.049], [7.787, 4.27, 24.58], [7.787, 7.078, 24.52], [4.286, 1.83, 24.527], [7.796, 9.896, 19.322], [2.534, 4.588, 22.761], [4.294, 0.707, 20.921], [4.344, 8.497, 20.348], [9.536, 4.584, 22.757], [6.035, 3.119, 24.153], [9.536, 8.368, 24.151], [7.317, 3.257, 19.772], [0.785, 7.078, 24.524], [4.286, 0.457, 23.054], [2.529, 7.115, 22.566], [4.263, 6.019, 20.911], [0.786, 1.829, 24.525], [10.131, 10.094, 14.354], [2.574, 5.833, 16.081], [9.537, 7.478, 20.473], [2.536, 1.867, 22.572], [6.379, 8.522, 18.723], [7.916, 4.97, 18.812], [2.535, 3.121, 24.154], [7.73, 0.728, 20.926], [2.538, 6.17, 18.943], [0.733, 5.067, 19.005], [6.036, 4.587, 22.762], [6.036, 7.112, 22.568], [5.99, 1.869, 20.417], [7.773, 8.532, 20.826], [2.439, 1.88, 15.263], [9.702, 5.412, 14.731], [7.786, 0.454, 23.052], [0.784, 5.706, 23.05], [0.818, 5.231, 17.02], [5.956, 5.752, 18.931], [7.785, 1.828, 24.522], [0.786, 0.456, 23.053], [9.44, 0.796, 18.79], [7.787, 5.703, 23.05], [9.538, 7.112, 22.568], [6.035, 8.369, 24.15], [2.536, 9.84, 22.762], [9.522, 6.367, 18.697], [9.573, 0.308, 12.146], [8.476, 3.779, 14.918], [6.179, 0.675, 18.835], [8.676, 10.323, 15.858], [8.115, 5.076, 12.257], [9.706, 2.272, 15.73], [9.516, 8.867, 18.912], [5.746, 7.531, 14.627], [4.424, 3.091, 19.954], [0.77, 8.598, 20.725], [9.406, 2.298, 20.285], [3.783, 4.714, 17.189], [0.896, 0.794, 20.816], [4.334, 9.727, 18.569], [1.008, 2.118, 16.834], [0.679, 6.023, 20.851], [8.066, 5.137, 16.823], [1.522, 9.388, 15.07], [5.043, 9.52, 14.322]]}, "structure_after_r2SCAN": {"cell_angstrom": [10.5, 10.5, 30.0], "elements": "Si O Si O O O O O O Si O O O O Si Si O Si O Si O O O O Si O Si Si O O Si O O Si Si Si O O O Si O Si O O O Si Si Si Si O O O O O O O O O O O Si Si O O Si O O Si O O O O Hf O O O O O O O O O O O Hf Hf Hf O Hf O O O O O Hf Hf O O Hf O Hf O O O Hf O O O O Hf Hf O O Hf O O O O Hf Hf O O Hf Hf O O Hf O O Hf O O O Hf Hf O O O Hf O Hf O Hf O O Bi Bi O Bi O O O Bi O O Bi O O Bi Bi O O Bi O", "tags": "11101010110010101110000110000110000010011010110111100110111000100001110011112122211211121222111221212222121122212221211121121112211112211221222211111111111111111111", "positions_angstrom": [[2.587, 2.92, 14.058], [10.24, 0.996, 10.311], [1.376, 8.587, 10.97], [9.895, 1.526, 6.348], [2.449, 4.371, 14.73], [2.95, 8.216, 5.626], [1.293, 2.721, 13.067], [3.954, 6.67, 9.051], [6.318, 3.428, 12.376], [6.118, 10.541, 13.44], [7.539, 0.433, 5.58], [5.524, 9.154, 5.551], [2.538, 4.763, 11.678], [8.316, 4.594, 7.992], [6.838, 8.932, 10.947], [4.426, 3.384, 8.874], [8.858, 2.672, 12.664], [7.222, 4.47, 9.163], [1.86, 2.443, 10.564], [0.412, 2.685, 6.891], [1.203, 8.597, 7.537], [1.874, 0.763, 8.516], [1.94, 2.366, 6.475], [6.864, 5.768, 10.05], [7.172, 6.317, 11.538], [10.326, 4.081, 6.326], [7.068, 9.426, 6.021], [8.041, 10.284, 8.621], [0.317, 2.795, 8.52], [5.437, 8.611, 10.217], [1.441, 3.514, 11.673], [9.375, 7.399, 7.572], [2.1, 6.208, 7.12], [9.219, 7.242, 5.954], [4.06, 9.236, 6.281], [2.875, 1.327, 7.326], [8.668, 8.295, 15.671], [3.12, 4.274, 8.546], [8.546, 5.795, 5.629], [7.852, 3.593, 11.814], [7.316, 0.665, 14.333], [1.636, 7.568, 6.348], [7.902, 7.716, 11.097], [5.764, 4.244, 8.521], [7.8, 3.359, 10.213], [5.015, 2.553, 11.995], [8.265, 1.59, 6.457], [4.115, 8.269, 9.32], [1.335, 5.768, 11.171], [4.606, 2.861, 10.449], [7.606, 10.134, 10.154], [0.289, 7.352, 5.421], [3.415, 0.221, 6.282], [1.36, 7.202, 11.88], [2.81, 8.756, 10.186], [9.588, 9.929, 8.285], [0.206, 4.576, 11.38], [3.89, 2.844, 13.119], [5.417, 1.008, 12.333], [7.849, 1.303, 8.035], [10.303, 8.498, 8.335], [2.657, 5.803, 8.595], [1.42, 6.024, 9.581], [7.112, 9.356, 7.653], [8.732, 4.411, 6.448], [4.313, 8.902, 7.832], [8.168, 8.371, 5.42], [0.924, 1.671, 9.492], [1.048, 9.762, 12.023], [0.149, 8.349, 9.912], [4.19, 2.051, 7.971], [7.878, 3.098, 5.955], [9.732, 6.687, 16.148], [1.986, 4.01, 19.606], [3.751, 7.224, 14.827], [6.832, 9.436, 12.473], [0.885, 4.717, 24.487], [9.76, 4.225, 18.677], [4.386, 4.718, 24.487], [0.886, 9.967, 24.488], [9.638, 2.308, 22.478], [2.507, 1.308, 18.636], [5.932, 6.7, 12.505], [7.886, 9.966, 24.487], [2.753, 2.328, 20.311], [4.221, 5.306, 18.989], [6.183, 7.701, 20.29], [4.388, 9.966, 24.487], [2.621, 7.919, 20.358], [6.137, 10.283, 22.668], [6.135, 2.31, 22.478], [9.638, 10.283, 22.667], [7.974, 6.409, 20.668], [1.089, 7.681, 15.713], [0.85, 10.386, 19.053], [2.636, 8.816, 24.058], [4.383, 7.526, 24.425], [0.782, 10.619, 16.828], [9.637, 3.566, 24.06], [2.444, 9.178, 18.72], [4.387, 6.151, 22.957], [7.889, 4.717, 24.488], [7.889, 7.524, 24.428], [4.388, 2.276, 24.435], [7.909, 10.325, 19.248], [2.636, 5.035, 22.669], [4.395, 1.115, 20.784], [4.461, 8.911, 20.319], [9.638, 5.03, 22.665], [6.137, 3.566, 24.061], [9.638, 8.815, 24.059], [7.43, 3.685, 19.726], [0.887, 7.524, 24.432], [4.388, 0.904, 22.962], [2.631, 7.562, 22.474], [4.356, 6.429, 20.812], [0.888, 2.276, 24.433], [10.24, 10.297, 14.332], [2.587, 5.97, 15.824], [9.626, 7.873, 20.374], [2.638, 2.314, 22.48], [6.471, 8.962, 18.65], [8.018, 5.369, 18.723], [2.637, 3.568, 24.062], [7.835, 1.156, 20.845], [2.617, 6.589, 18.854], [0.834, 5.468, 18.909], [6.138, 5.034, 22.67], [6.138, 7.559, 22.476], [6.106, 2.318, 20.32], [7.871, 8.957, 20.748], [2.439, 1.769, 15.19], [9.787, 5.472, 14.616], [7.888, 0.901, 22.96], [0.886, 6.153, 22.958], [0.901, 5.476, 16.919], [6.053, 6.171, 18.849], [7.887, 2.274, 24.43], [0.888, 0.903, 22.961], [9.567, 1.214, 18.707], [7.889, 6.15, 22.958], [9.64, 7.559, 22.476], [6.137, 8.816, 24.058], [2.638, 10.287, 22.67], [9.625, 6.754, 18.583], [9.618, 0.32, 12.174], [8.512, 3.858, 14.801], [6.332, 1.134, 18.74], [8.757, 10.415, 15.821], [8.121, 5.175, 12.212], [9.721, 2.383, 15.653], [9.6, 9.26, 18.824], [5.734, 7.569, 14.465], [4.534, 3.495, 19.785], [0.856, 8.998, 20.641], [9.534, 2.704, 20.204], [3.903, 5.177, 17.063], [1.014, 1.21, 20.745], [4.457, 10.217, 18.591], [1.03, 2.315, 16.743], [0.766, 6.433, 20.765], [8.126, 5.432, 16.747], [1.64, 9.604, 15.007], [5.107, 9.628, 14.323]]}, "run_times": ["melt and quench of 2 cells with the learned potential PET-MAD, 64 runs (164 atoms): 2,056 to 6,137 s each on 4 vCPUs (AMD EPYC, Intel Xeon).", "r²SCAN relaxation, 128 runs (164 atoms): 102 to 1,683 s each on 16 vCPUs (AMD EPYC, Intel Xeon).", "HSE06 single point, 4 runs (164 atoms): 392 to 1,036 s each on 16 vCPUs (AMD EPYC, Intel Xeon)."]}